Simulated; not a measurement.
{"formula": "Ca2HfO4", "space_group": "Pbam", "property": "relaxed structure and formation energy", "method": {"name": "r²SCAN", "program": "dft", "known_error": "On oxides and halides in our tests, it missed measured formation enthalpies by 0.07 eV per atom and volumes by 1% on average. Its competing phases and elements may have used one too. Put on one zero, their energies agreed within 0.13 meV per atom in nine of ten, but about one magnetic run in fifty ended in another state."}, "notes": ["A learned potential took the relaxation's first steps, and DFT finished it. No distortion of lower symmetry was looked for, except any that an order of spins or orbitals brings, so the crystal may be unstable against one.", "The values with spin–orbit coupling rest on a further run, with no atom moved. All the others leave it out.", "The hull is built from a list of measured and predicted phases of these elements, in the same method. Most of those were relaxed by a learned potential and then loosely by DFT, which in a few left the potential's cell as it was.", "In our tests the cohesive energies of 22 transition metals missed by 0.4 eV per atom on average, and a compound carries its elements' errors in proportion.", "A label such as O1 counts that element's sites, in the structure's order.", "The formation energy is relative to fcc Ca, hcp Hf and O₂ molecules.", "The relaxed crystal is itself among the listed phases, one from the Materials Project.", "The gap in r²SCAN is typically 20 to 30% too narrow, by our tests."], "values": {"formation_energy_eV_per_atom": -3.527, "energy_above_hull_meV_per_atom": 3, "cohesive_energy_eV_per_atom": 6.65, "band_gap_eV": 4.37, "gap_is_direct": true, "least_direct_gap_eV": 4.37, "density_g_per_cm3": 5.84, "volume_Å3_per_atom": 13.1, "magnetic_order": "none", "formation_energy_with_spin_orbit_eV_per_atom": -3.525, "band_gap_with_spin_orbit_eV": 4.36, "least_direct_gap_with_spin_orbit_eV": 4.36, "dimensions_of_bonding": 3, "is_polar": false, "nearest_neighbours_Å": {"Hf–O": 2.06, "Ca–O": 2.35}, "neighbours": {"Ca": "7 O (6 at 2.35 to 2.51 and 1 at 2.86 Å)", "Hf": "6 O (2 at 2.06 and 4 at 2.13 Å) [HfO₆ octahedron, angles 80 to 100°]", "O1": "2 Hf at 2.13 Å (100° apart) and 3 Ca (1 at 2.35, 1 at 2.51 and 1 at 2.86 Å)", "O2": "1 Hf at 2.06 Å and 4 Ca (2 at 2.35 and 2 at 2.36 Å)"}, "shortest_distances_of_other_pairs_Å": {"Ca–Ca": 3.17, "Hf–Hf": 3.26, "Ca–Hf": 3.46}, "lowest_mixture_of_other_formulas": [{"formula": "CaHfO3", "space_group": "Pnma", "share_of_atoms": 0.714, "formation_energy_eV_per_atom": -3.654, "structure_is_from": "the Materials Project"}, {"formula": "CaO", "space_group": "Fm-3m", "share_of_atoms": 0.286, "formation_energy_eV_per_atom": -3.219, "structure_is_from": "the Materials Project"}], "energy_above_that_mixture_meV_per_atom": 3}, "structure": {"cell": {"a": 5.709, "b": 9.847, "c": 3.263}, "sites": [["Ca", "4g", 0.0668, 0.3195, 0], ["Hf", "2b", 0, 0, 0.5], ["O", "4g", 0.2278, 0.0444, 0], ["O", "4h", 0.1378, 0.8065, 0.5]], "relaxed_in": "r²SCAN", "before_relaxation": {"source": "a calculated one from the Materials Project", "space_group": "Pbam", "cell": {"a": 5.717, "b": 9.834, "c": 3.26}, "sites": [["Ca", "4g", 0.0664, 0.3193, 0], ["Hf", "2b", 0, 0, 0.5], ["O", "4g", 0.2255, 0.0449, 0], ["O", "4h", 0.138, 0.8074, 0.5]]}}, "notes_on_the_results": {"notes": ["Through its 7 O, Ca shares faces with 2 Ca, edges with 3 Ca and 4 Hf, and corners with 6 Ca and 2 Hf. Through its 6 O, Hf shares edges with 8 Ca and 2 Hf, and corners with 4 Ca.", "Learned potentials relaxed some other structures of this formula and put them higher, and DFT didn't calculate them, so one may still be lower. The nearest are in space groups Pbca and Pccn, and are estimated to lie about 30 and 60 meV per atom higher.", "No moments survive from a start with parallel spins.", "The band gap is direct, at Γ."]}, "run_times": {"relaxation_and_ground_state": ["The learned potential PET-MAD, first guess at the structure, which DFT may not use (14 atoms): 14 s on 4 vCPUs (Intel Xeon).", "r²SCAN single point, 3 runs (14 atoms): from 7 s (30 k-points) to 10 s (210 k-points) on 4 vCPUs, summing to 27 s.", "r²SCAN relaxation (14 atoms, 60 k-points, 5 steps): 14 s on 4 vCPUs (Intel Xeon 6975P-C).", "r²SCAN single point with band energies, 2 runs (14 atoms, 60 k-points): 9 s (bands at 4 k-points) and 35 s (bands at 90 k-points) on 4 vCPUs (Intel Xeon).", "r²SCAN+SOC single point with band energies (14 atoms, 30 k-points, bands at 12 k-points): 48 s on 4 vCPUs (Intel Xeon Platinum 8259CL).", "Together these used 9.8 vCPU-minutes."]}}